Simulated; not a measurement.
{"formula": "NbVCr", "space_group": "Imma", "property": "optical response and colour of a metal", "method": {"name": "r²SCAN", "program": "dft", "known_error": "In our tests on 21 metals, its reflectance near 633 nm missed the measured one by 4 percentage points in the median, but by 19 to 28 in copper, TiN and AuAl₂, and in an earlier test by 38 in VN."}, "notes": ["The spectrum is that of independent particles, without local fields or spin–orbit coupling. The free electrons' damping isn't calculated, but taken as 0.1 eV. The transitions between bands are smeared by 0.1 eV, and their lifetimes, which would smooth peaks and dips, are left out.", "A reflectance is a flat surface's at normal incidence, and the colour is that of its mirror reflection in daylight. They and ε are means over polarisations. The film is free-standing and has that mean ε, and the sunlight is AM1.5G. The sphere is far smaller than the wavelength, and a value for a range is a mean over photon energy.", "These are the figures of the magnetic order that is given, and can change much with that order. The plasma energy and colour can be far off if the moments are false.", "The lowest plasmon is taken as the first energy at which ε₁ rises through zero with an ε₂ under 2, or under 5 if that zero is sharp. The strongest peak of energy loss can lie far higher. Over 8 eV ε₁ often grazes zero, so the plasmon can be many eV wide, and another zero could have counted. Its energy hasn't been tested against measurement.", "The remaining notes are on the crystal's structure and ground state.", "r²SCAN puts the magnetic metals Cr, Fe and Co too low in energy beside many of their compounds, so one that has been made can seem unstable, most of all where that element is among its competing phases."], "caution": "The crystal's structure or ground state is in some doubt; see the notes after the results.", "structure": {"cell": {"a": 4.914, "b": 5.039, "c": 6.996}, "sites": [["Nb", "4e", 0, 0.25, 0.6238], ["V", "4a", 0, 0, 0], ["Cr", "4c", 0.25, 0.25, 0.25]], "relaxed_in": "r²SCAN", "starting_structure": "a calculated one from the Materials Project"}, "values": {"unscreened_plasma_energy_of_free_electrons_eV": 4.04, "least_unscreened_plasma_energy_over_polarisations_eV": 3.82, "polarisation_of_plasmon_and_onset": "along a", "lowest_plasmon_eV": 10.24, "interband_onset_eV": null, "reflectance_percent": {"450 nm": 62, "550 nm": 64, "633 nm": 63, "650 nm": 63}, "permittivity_at_633_nm": {"ε1": 5.2, "ε2": 41}, "interband_ε2": {"0.5 eV": 24, "0.75 eV": 30, "1 eV": 44, "1.25 eV": 44, "1.5 eV": 42, "2 eV": 40, "3 eV": 21, "5 eV": 13}, "colour_CIELAB": {"L*": 84, "a*": -2, "b*": 2, "C*": 2}, "sunlight_absorbed_by_an_opaque_piece_percent": 38, "daylight_through_a_10_nm_film_percent": 10, "width_of_hyperbolic_range_eV": 0.0, "absorption_of_a_small_sphere_in_water_um2_per_um3": {"400 to 700 nm": 8.7, "700 to 1350 nm": 2.5}, "mean_interband_ε2_from_800_to_2500_nm": 38}, "ground_state": {"method": "r²SCAN", "program": "dft", "energy_above_hull_meV_per_atom": 23, "magnetic_order": "antiferromagnetic", "kind_of_order_is_decided_in_this_method": false}, "notes_on_the_results": {"notes": ["The free electrons' plasma energy is 4.04 eV (4.3 along a, 4.0 along b and 3.8 along c). The plasmon is given for light polarised along a, where the crystal conducts best. That polarisation's ε₁ first rises through zero at 0.57 eV, but with an ε₂ of 32 that is too damped to count as a plasmon. The lowest zero that is sharp, or has little loss, is the plasmon at 10.24 eV.", "Up to 8 eV, the mean ε₂ of the transitions between bands has a local peak of 47 at 1.7 eV. For light polarised along a, the ε₂ of the transitions between bands is already over 1 at 0.3 eV, the lowest energy that is looked at, so no onset is given. A clear window, in which it stays under 1 just above the plasmon, is looked for only where the plasmon lies under 5 eV.", "The absorption of a small sphere of it in water has no strong, clear peak between 0.5 and 5 eV, but rises to 26 μm² per μm³ by 5 eV. The sphere's plasmon needs ε₁ near −3.5 and a small ε₂.", "From 3.10 eV to 3.69 eV, ε₁ is negative for one polarisation and positive for another, and that is the widest of several such stretches. But to count as hyperbolic it has to be larger in size than ε₂ in both, and no such range is 0.05 eV wide. Within that stretch it comes nearest at 3.56 eV, where ε is −2.2 + 19i along a, 0.89 + 21i along b and −1.3 + 19i along c.", "The remaining notes are on the crystal's structure and ground state.", "The magnetic order is undecided, since the lowest states are too close to rank with confidence. DFT often gives a metal weak moments that the real one lacks, so this one's may not be real."]}, "run_times": {"this_property": ["r²SCAN single point with independent-particle optics (6 atoms, 10×10×10 k-mesh, 100 bands, k·p interpolation between the k-points, spin-polarised): 84 s on 16 vCPUs (AMD EPYC)."]}}